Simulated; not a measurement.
{"formula": "AsS", "space_group": "Pbcn", "property": "point defect", "of": {"defect": "P on S's site", "site": ["S", "8d", 0.1161, 0.0672, 0.666]}, "method": {"name": "DD-RSH-CAM supercell at one k-point, with the atoms held where r²SCAN+rVV10 left them after a search in PBEsol, and corrected for its size", "program": "VASP 6.6.1, with our DFT code for the band gap and the permittivities, and pydefect 0.10.1 for the correction", "known_error": "Four deep acceptors' levels were 0.4 to 1.2 eV deeper than measured."}, "notes": ["Charges from +1 to −1 were calculated, in a supercell of 128 atoms whose images lie 12.8 Å apart. There, at one mean-value k-point, away from Γ, VASP relaxed twelve defect structures with PBEsol, and then, with r²SCAN+rVV10, the best at each charge that the defect held. A relaxation stops, often at its first step in the second functional, once it is predicted to gain under 4 meV more in the first or 8 meV in the second, and that gain is counted. One that runs out of steps may have up to 50 meV left. The size correction (after Kumagai and Oba) uses a static permittivity of 8.9 to 16.7 by axis. Of three sites it is on the one that is lowest at a charge of −1, by 0.21 and 0.22 eV in PBEsol. Its other charges were started only there, and on another site its levels may differ. Of the four sites that S has, only three were calculated.", "Only the nearest neighbours are listed, so longer bonds may be left out."], "caution": "The crystal's structure or ground state is in some doubt; see the notes after the results.", "structure": {"cell": {"a": 7.481, "b": 10.343, "c": 18.463}, "sites": [["As", "8d", 0.1215, 0.1419, 0.202], ["As", "8d", 0.1283, 0.3723, 0.7936], ["As", "8d", 0.13, 0.0904, 0.9069], ["As", "8d", 0.1363, 0.393, 0.0338], ["S", "8d", 0.1124, 0.3903, 0.5431], ["S", "8d", 0.1161, 0.0672, 0.666], ["S", "8d", 0.1339, 0.1153, 0.4487], ["S", "8d", 0.1354, 0.4175, 0.3257]], "relaxed_in": "r²SCAN+rVV10", "starting_structure": "a calculated one from the Open Quantum Materials Database"}, "values": {"host_band_gap_eV": 1.27, "stable_charges": [1, -1], "transition_levels": [{"charges": "+1/-1", "above_valence_band_eV": 0.26, "below_conduction_band_eV": 1.01}]}, "ground_state": {"method": "r²SCAN+rVV10", "program": "our DFT code", "energy_above_hull_meV_per_atom": 24, "magnetic_order": "none"}, "notes_on_the_results": {"notes": ["VASP then ran DD-RSH-CAM on two of the defect's structures and on the perfect cell, with the atoms held. Those are the states that were stable in r²SCAN or might become so, and the hybrid hasn't tested any other charge. The valence-band top is the perfect cell's highest level, moved by r²SCAN's step from its k-point to the true top, and the gap of 1.3 eV is DD-RSH-CAM's by our DFT code. DD-RSH-CAM's share of exact exchange falls from 100% at short range to 11% at long range, which is the inverse of the crystal's electronic permittivity, and is half way between at 0.4 Å.", "As the Fermi level rises through the gap, the defect's charge goes from +1 to −1. (+1/−1) lies 0.26 eV above the valence-band top and 1.01 eV below the conduction-band bottom. It takes more than one electron at once (negative U), and there the charge 0 lies 0.20 eV higher by a hydrogen-like estimate.", "Counting from the valence-band top, the study from r²SCAN+rVV10's energies, in HSE06's gap of 1.2 eV, has (+1/−1) at 0.11 eV. That puts (+1/−1) 1.10 eV below HSE06's conduction-band bottom.", "At a charge of −1, it has 3 As at 2.32 to 2.47 Å, where S had 2 As at 2.26 to 2.29 Å. At a charge of +1, it has 1 S at 2.13 Å and 2 As at 2.34 Å, where S had 2 As at 2.26 to 2.29 Å, and lies 1.0 Å off the site, and one As atom has moved 0.7 Å away from the defect's site.", "The remaining notes are on the crystal's structure and ground state.", "The crystal lies 24 meV per atom above another structure of this formula, a measured one (COD 4102905) in space group P2_1/c, made of separate As₄S₄ molecules.", "At its size, the gap in r²SCAN+rVV10 is typically 20 to 40% too narrow, by our tests, and can be under half the real one."]}, "run_times": {"this_property": ["Our DFT code, r²SCAN DFPT permittivity and Born charges with their ground state (64 atoms, 30 k-points, further k-points of its own for the field's response): 7.3 min on 16 vCPUs (AMD EPYC).", "Our DFT code, RPA@r²SCAN dielectric matrix at one q-point with its ground state (64 atoms, 2 k-points, 5,959 empty bands, 100 eV screening cutoff): 26 min on 16 vCPUs (AMD EPYC).", "Our DFT code, DD-RSH-CAM single point (64 atoms, 4 k-points): 7.8 min on 32 vCPUs (AMD EPYC).", "Our DFT code, DD-RSH-CAM's screened stand-in single point with band energies (64 atoms, 4 k-points, bands at 1 k-point): 7.1 min on 32 vCPUs (AMD EPYC).", "Our DFT code, r²SCAN single point, 2 runs (64 atoms): 16 s (8 k-points) and 33 s (30 k-points) on 16 vCPUs (AMD EPYC).", "Our DFT code, r²SCAN single point with band energies, 5 runs (64 atoms): from 25 s (24 k-points, bands at 4 k-points) to 57 s (24 k-points, bands at 36 k-points) on 16 vCPUs (AMD EPYC), summing to 2.8 min.", "Our DFT code, HSE06 single point with band energies (64 atoms, 4 k-points, bands at 1 k-point): 9.2 min on 32 vCPUs (AMD EPYC).", "Our DFT code, r²SCAN DFPT Γ-point phonons, permittivity and Born charges with their ground state (64 atoms, 30 k-points, further k-points of its own for the field's response): 17 min on 16 vCPUs (AMD EPYC).", "pydefect, finite-size charge corrections, 13 runs: 3 to 4 s each on 4 vCPUs (AMD EPYC), summing to 40 s.", "Its runs, timed or not, include those on the perfect crystal, and the semilocal search for the defect's structures."]}}